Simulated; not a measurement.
{"formula": "Na3AlCr2Se6", "space_group": "C2/m", "property": "orbital make-up of the electronic states", "method": {"name": "r²SCAN, with Löwdin's projections of the states", "program": "our DFT code", "known_error": "In our tests on 61 crystals, our DFT code and VASP agreed within 0.05 eV on a centre and 1 point on a share nine times in ten, but another choice of orbitals often changes a share by 10 to 60% of itself, and typically moves a centre by 0.1 eV, or by 0.3 for an early metal's d and 0.7 for a metal's p."}, "notes": ["Our DFT code projects the states on free atoms' orbitals, made orthogonal by Löwdin's method, and our own script averages over energy, so counts and shares are approximate.", "A shell's centre is the mean energy of the middle 80% of its filled states, over all its element's atoms, and its marks are the means around their 10% and 90% points. Its count includes its share of the bonds, so a formally empty shell has one too.", "Energies are from the valence-band top, and states are counted down to −17 eV. A shell may have gaps between its marks, so its centre is a mean and needn't be a level. Weight in a distant band can pull a mark far out, and the centre too.", "The shares of the highest filled and the lowest empty state are means over any states that are degenerate with them. Those within 0.3 eV can differ, since a flatter band nearby can outweigh that state.", "The rest of the states lies in shells that aren't named, such as most elements' outer s, or in no orbital, as between the atoms. Most metals' empty p shells aren't projected on, so their neighbours' counts and shares take in part of that weight.", "These states are calculated without spin–orbit coupling, which would split Se 4p.", "The remaining notes are on the crystal's structure and ground state.", "r²SCAN can choose the wrong magnetic order, or give one to a crystal that really has none."], "caution": "The crystal's structure or ground state is in some doubt; see the notes after the results.", "structure": {"cell": {"a": 6.504, "b": 11.264, "c": 7.142, "beta": 107.65}, "sites": [["Na", "2a", 0, 0, 0], ["Na", "4g", 0, 0.3323, 0], ["Al", "2d", 0, 0.5, 0.5], ["Cr", "4h", 0, 0.1666, 0.5], ["Se", "4i", 0.2343, 0, 0.7033], ["Se", "8j", 0.2343, 0.3332, 0.7029]], "relaxed_in": "r²SCAN", "starting_structure": "a calculated one from the Alexandria database"}, "values": {"filled_shells": {"Al 3p": {"electrons_per_atom": 1.7, "centre_eV": null, "lower_mark_eV": null, "upper_mark_eV": -1.7}, "Cr 3d": {"electrons_per_atom": 4.7, "centre_eV": -1.95, "lower_mark_eV": -4.2, "upper_mark_eV": -0.8}, "Se 4p": {"electrons_per_atom": 4.8, "centre_eV": -2.44, "lower_mark_eV": -4.4, "upper_mark_eV": -0.8}}, "shares_within_0.3_eV_of_the_valence_band_top_percent": {"Se 4p": 89, "Cr 3d": 7, "Al 3p": 2, "the rest": 2}, "shares_within_0.3_eV_of_the_conduction_band_bottom_percent": {"Cr 3d": 53, "Se 4p": 32, "Al 3p": 1, "the rest": 14}, "shares_of_the_highest_filled_state_percent": {"Se 4p": 96, "Al 3p": 2, "Cr 3d": 1, "the rest": 2}, "shares_of_the_lowest_empty_state_percent": {"Cr 3d": 53, "Se 4p": 28, "Al 3p": 2, "the rest": 17}, "other_spins_edge_below_the_valence_band_top_eV": 0.09, "other_spins_edge_above_the_conduction_band_bottom_eV": 0.49, "top_and_bottom_have_opposite_spins": false}, "ground_state": {"method": "r²SCAN", "program": "our DFT code", "energy_above_hull_meV_per_atom": 15, "magnetic_order": "ferromagnetic", "kind_of_order_is_decided_in_this_method": false}, "notes_on_the_results": {"notes": ["Part of Al 3p lies far down, among the s bands, which pull its lower mark down to −12.8 eV, and can pull its centre too, which comes out at −6.62 eV, so neither is given as a value.", "The remaining notes are on the crystal's structure and ground state.", "The magnetic order is undecided, since the lowest states are too close to rank with confidence.", "The gap depends on the order: in r²SCAN and on the same k-points, another state, with opposed spins and no net moment, has a gap that is 0.11 eV wider.", "Without a U, the gap in r²SCAN of a compound with moments on an open d shell can be several times too narrow."]}, "run_times": {"this_property": ["Our DFT code, r²SCAN single point with density of states (12 atoms, 100 k-points, 800-point k-mesh for the density of states, spin-polarised): 80 s on 16 vCPUs (Intel Xeon)."]}}